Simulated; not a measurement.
{"formula": "AgAl11O17", "space_group": "Cmcm", "property": "electric field gradients and quadrupole couplings", "method": {"name": "r²SCAN", "program": "dft", "known_error": "In our tests on 74 crystals, 83 quadrupole couplings of various elements lay typically 10% from the measured ones, and within 25% four times in five, though small ones can be far off."}, "notes": ["The gradients are for atoms at rest. Vzz is the tensor's principal value of largest size. A coupling is the size of eQVzz/h, for the isotope's tabulated quadrupole moment Q (Stone, IAEA, INDC(NDS)-0833, 2021). A site's number counts its element's sites in the structure's order.", "The remaining notes are on the crystal's structure and ground state.", "r²SCAN puts Cu's and Ag's filled d levels too high, so such a compound's gap is typically 0.8 to 1.5 eV too narrow, and can close."], "caution": "Some of these results are doubtful; see the notes after them.", "structure": {"cell": {"a": 5.593, "b": 9.699, "c": 22.574}, "sites": [["Ag", "4c", 0, 0.2796, 0.25], ["Al", "4a", 0, 0, 0], ["Al", "8f", 0, 0.1674, 0.1061], ["Al", "8f", 0, 0.3332, 0.6756], ["Al", "8f", 0, 0.3331, 0.5248], ["Al", "16h", 0.2485, 0.4167, 0.1072], ["O", "4c", 0, 0.675, 0.25], ["O", "8f", 0, 0.0007, 0.1413], ["O", "8f", 0, 0.1572, 0.5502], ["O", "8f", 0, 0.3335, 0.0554], ["O", "8f", 0, 0.4987, 0.1451], ["O", "16h", 0.2352, 0.0792, 0.0496], ["O", "16h", 0.244, 0.2514, 0.1461]], "relaxed_in": "r²SCAN", "starting_structure": "a calculated one from the Materials Project"}, "values": {"sites": {"Ag": {"Vzz_1e21_V_per_m2": 7.42, "asymmetry": 0.47}, "Al1": {"Vzz_1e21_V_per_m2": 0.34, "asymmetry": 0.28, "Vzz_axis": "at 62° to its shortest bond (to O)", "isotope": "27Al", "quadrupole_coupling_size_MHz": 1.19, "highest_NQR_line_MHz": 0.353}, "Al2": {"Vzz_1e21_V_per_m2": 1.41, "asymmetry": 0.77, "Vzz_axis": "at 73° to its shortest bond (to O)", "isotope": "27Al", "quadrupole_coupling_size_MHz": 4.99, "highest_NQR_line_MHz": 1.37}, "Al3": {"Vzz_1e21_V_per_m2": -2.59, "asymmetry": 0.07, "Vzz_axis": "towards a neighbouring O", "isotope": "27Al", "quadrupole_coupling_size_MHz": 9.19, "highest_NQR_line_MHz": 2.75}, "Al4": {"Vzz_1e21_V_per_m2": 0.59, "asymmetry": 0.16, "Vzz_axis": "along c (towards a neighbouring O)", "isotope": "27Al", "quadrupole_coupling_size_MHz": 2.09, "highest_NQR_line_MHz": 0.623}, "Al5": {"Vzz_1e21_V_per_m2": 1.66, "asymmetry": 0.58, "Vzz_axis": "at 72° to its shortest bond (to O)", "isotope": "27Al", "quadrupole_coupling_size_MHz": 5.89, "highest_NQR_line_MHz": 1.67}, "O1": {"Vzz_1e21_V_per_m2": 2.73, "asymmetry": 0.97, "isotope": "17O", "quadrupole_coupling_size_MHz": 1.69, "highest_NQR_line_MHz": 0.449}, "O2": {"Vzz_1e21_V_per_m2": -2.79, "asymmetry": 0.03, "isotope": "17O", "quadrupole_coupling_size_MHz": 1.73, "highest_NQR_line_MHz": 0.518}, "O3": {"Vzz_1e21_V_per_m2": 3.53, "asymmetry": 0.09, "isotope": "17O", "quadrupole_coupling_size_MHz": 2.19, "highest_NQR_line_MHz": 0.654}, "O4": {"Vzz_1e21_V_per_m2": 3.49, "asymmetry": 0.03, "isotope": "17O", "quadrupole_coupling_size_MHz": 2.16, "highest_NQR_line_MHz": 0.647}, "O5": {"Vzz_1e21_V_per_m2": -4.09, "asymmetry": 0.61, "isotope": "17O", "quadrupole_coupling_size_MHz": 2.53, "highest_NQR_line_MHz": 0.715}, "O6": {"Vzz_1e21_V_per_m2": 3.54, "asymmetry": 0.15, "isotope": "17O", "quadrupole_coupling_size_MHz": 2.19, "highest_NQR_line_MHz": 0.655}, "O7": {"Vzz_1e21_V_per_m2": -3.04, "asymmetry": 0.76, "isotope": "17O", "quadrupole_coupling_size_MHz": 1.88, "highest_NQR_line_MHz": 0.518}}}, "ground_state": {"method": "r²SCAN", "program": "dft", "energy_above_hull_meV_per_atom": 44, "magnetic_order": "none"}, "notes_on_the_results": {"notes": ["By Löwdin's projections, Al2's p orbital along the axis of Vzz holds 0.42 electrons, and the two across it 0.41 each on average; Al3's p orbital along the axis of Vzz holds 0.41 electrons, and the two across it 0.38 each on average; Al5's p orbital along the axis of Vzz holds 0.40 electrons, and the two across it 0.41 each on average. These counts move charge from anions to cations, so they compare only between sites with like neighbours, and to about 0.03 electron. In our tests an imbalance of under 0.2 electron followed the gradient poorly.", "Where the asymmetry is near 1, Vzz's sign and axis say little."]}, "run_times": {"this_property": ["r²SCAN single point with electric field gradients (58 atoms, 96 k-points): 26 s on 16 vCPUs (Intel Xeon).", "r²SCAN single point (58 atoms, 96 k-points): 48 s on 16 vCPUs (Intel Xeon).", "Together these used 20 vCPU-minutes."]}}